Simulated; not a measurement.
{"formula": "CsBS3O11", "space_group": "P2_1/c", "property": "elastic stiffness", "method": {"name": "r²SCAN, from the stresses under strains of about 1% with the atoms relaxed, at 0 K", "program": "dft", "known_error": "In our tests of r²SCAN on semiconductors and insulators without moments, the bulk modulus was typically 6% from the measured one (167 crystals), and the shear modulus 4%, mostly too high (57)."}, "notes": ["The constants are the independent ones, in Voigt's notation, with x along a and y in the plane of a and b.", "The first three moduli are a polycrystal's, as Hill's means of Reuss's and Voigt's bounds, and they give the sound speeds and the Debye temperature. The hydrostatic bulk modulus is a single crystal's, in the limit of zero pressure. The minimum conductivity is Cahill's estimate of what vibrations alone would carry in the same solid fully disordered, at high temperature, and isn't the crystal's.", "An elastically stable crystal can still have unstable vibrations.", "The remaining notes are on the crystal's structure and ground state.", "The gap in r²SCAN is typically 20 to 30% too narrow, by our tests."], "structure": {"cell": {"a": 10.475, "b": 11.622, "c": 8.333, "beta": 103.55}, "sites": [["Cs", "4e", 0.2426, 0.132, 0.0592], ["B", "4e", 0.324, 0.7224, 0.9372], ["S", "4e", 0.0751, 0.6539, 0.8037], ["S", "4e", 0.2415, 0.5228, 0.0572], ["S", "4e", 0.4541, 0.6624, 0.7053], ["O", "4e", 0.0424, 0.2177, 0.7064], ["O", "4e", 0.0791, 0.57, 0.6802], ["O", "4e", 0.1019, 0.5921, 0.9827], ["O", "4e", 0.1915, 0.736, 0.8269], ["O", "4e", 0.2411, 0.08, 0.4644], ["O", "4e", 0.2464, 0.5173, 0.2284], ["O", "4e", 0.3406, 0.608, 0.0183], ["O", "4e", 0.3357, 0.6848, 0.5571], ["O", "4e", 0.424, 0.7387, 0.8447], ["O", "4e", 0.4277, 0.2083, 0.8265], ["O", "4e", 0.4479, 0.5434, 0.7446]], "relaxed_in": "r²SCAN", "starting_structure": "a calculated one from the Materials Project"}, "values": {"bulk_modulus_GPa": 12.6, "shear_modulus_GPa": 6.9, "young_modulus_GPa": 17.4, "poisson_ratio": 0.27, "elastically_stable": true, "elastic_constants_GPa": {"C11": 20.4, "C12": 10.1, "C13": 8.2, "C22": 13.5, "C23": 8.6, "C33": 30.5, "C44": 7.9, "C55": 10.2, "C66": 7.6, "C15": -2.0, "C25": 0.6, "C35": -1.9, "C46": -0.3}, "density_g_per_cm3": 2.8, "hydrostatic_bulk_modulus_GPa": 12.0, "bulk_modulus_bounds_GPa": [12.0, 13.1], "shear_modulus_bounds_GPa": [6.1, 7.6], "universal_anisotropy_index": 1.4, "bulk_over_shear_modulus": 1.83, "young_moduli_along_x_y_z_GPa": [12.2, 7.4, 24.4], "linear_compressibilities_along_x_y_z_per_TPa": [18.3, 51.6, 13.5], "longitudinal_sound_speed_km_per_s": 2.78, "transverse_sound_speed_km_per_s": 1.57, "mean_sound_speed_km_per_s": 1.74, "debye_temperature_K": 208, "minimum_lattice_thermal_conductivity_W_per_m_K": 0.53}, "ground_state": {"method": "r²SCAN", "program": "dft", "energy_above_hull_meV_per_atom": 0, "magnetic_order": "none"}, "run_times": {"this_property": ["r²SCAN relaxation in a fixed cell for the elastic constants, 9 runs (64 atoms, 24 k-points): from 59 s (9 steps) to 2.8 min (11 steps) on 16 vCPUs (Intel Xeon), summing to 19 min."]}}